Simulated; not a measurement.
{"subject": "Diffusion of one Ti adatom on Rh(111) under 1.5% of biaxial tension", "series": ["Adatoms on Rh(111) under 1.5% of biaxial tension, in which the adatom changes", "Ti adatoms on Rh(111), under strain, in which the biaxial strain changes"], "substrate": "The cell has Rh₆₄ and one adatom, in 10.85 × 10.85 Å at 60°, and is 22.1 Å high. It was cut from the fcc crystal (a = 3.780 Å in PBEsol), with close-packed rows along x, and its lowest 32 atoms are held. The clean slab was relaxed in each semilocal method, also from one random shake, which found nothing lower by over 0.02 eV. No other reconstruction was tried, whatever the real face does.", "method": {"PBEsol": "Plane-wave PAW in the DFT code, with a cutoff of 420 eV (the middle of a smooth one), 3 × 3 k-points centred on Γ, Gaussian smearing of 0.15 eV extrapolated to zero, and a dipole correction. Sites and saddles were run without spin, unless a test of each found a lower magnetic state. Each site and saddle is converged to 0.03 eV/Å on DFT's own forces, and each saddle's DFT curvature along its path is negative or nearly zero, unless a doubt says otherwise. Forces had an SCF tolerance of 1e-6 eV an atom, which is looser than the default. Each energy had the default, and the program's search for lower electronic states. In a magnetic slab that search keeps the order of the slab's moments.", "r²SCAN+rVV10": "Converged in the same way at its own lattice constant (+0.2%), with a cutoff of 450 eV. Its points began at PBEsol's, and it had no search of its own for other sites or paths.", "RPBE": "Converged in the same way at its own lattice constant (+1.9%), with a cutoff of 420 eV. Its points began at PBEsol's, and it had no search of its own for other sites or paths.", "search": "The learned potential PET-MAD-S v1.6.0, corrected to this case's 10 PBEsol points, proposed the structures. From 6 unlike places it found 2 sites and traced 2 paths between sites, and 4 exchanges with one surface atom, of which DFT followed the lowest if it came within about 0.6 eV of the hops. Every energy here is DFT's, but which sites a saddle joins, and the stability of each point in other directions, rest on that corrected potential. An exchange that DFT didn't follow can still end far below the adatom's lowest site.", "left_out": "The energies have no zero-point or thermal part, and no spin–orbit coupling. The cell is neutral, and the surface has no defects but those named."}, "known_errors": ["No measurement on a strained, capped, alloyed or partly covered metal was compared. Against 87 measured barriers on flat faces, mostly of metals, r²SCAN+rVV10's median error is 26% (0.08 eV), more often too high than too low, which misses our mark of 20%. Between cases that share an adatom or a substrate and differ by over 0.1 eV, it has the right order in 169 of 186 pairs, with a mean error of 47% of the mean difference. The measurements have errors too, and those of different laboratories sometimes differ severalfold. On the 67 that all three have, the median errors are 25% in r²SCAN+rVV10, 26% in PBEsol and 19% in RPBE.", "Against 26 measured adsorption energies of metal atoms, nearly all on metals, r²SCAN+rVV10's median error is 26% (0.53 eV; always guessing the measured median gives 15%), and it binds too strongly in 21. That misses our mark of 10%.", "A harder search from other starts, begun on another potential, was made for 24 random cases of this sort. It changed none of 31 barriers by over 0.03 eV, and 2 more had a value in only one of the searches. Rearranged structures are only met by chance, and it met one over 0.1 eV below the usual search's lowest in 1 of those cases. In one its lowest site was 1.6 eV (20%) higher.", "In 15 random cases on flat metals, two more layers with a finer k-mesh and more vacuum changed barriers by a mean of 0.01 eV (2% of their mean size) and at most 0.03 eV, and adsorption energies by a mean of 0.04 eV (1% or less of their mean size) and at most 0.14 eV. In 1 case the larger cell gave no barrier. In one more the two cells' lowest sites were unlike structures, 2.8 eV apart.", "In 11 random cases on flat metals, a wider cell changed barriers by a mean of 0.01 eV (3% of their mean size) and at most 0.07 eV, and adsorption energies by a mean of 0.04 eV (1% of their mean size) and at most 0.11 eV. In one more the two cells' lowest sites were unlike structures, 1.1 eV apart."], "meanings": "An adsorption energy is from the clean slab and the free atom, and is negative where the atom binds. A barrier for hopping is the highest saddle on the lowest route that was found from the adatom's lowest site to a copy of it, less that site's energy. A structure counts as rearranged, and not as a site, if an atom of the slab has left its place, or if the adatom lies over 2 Å below where it would touch the slab from above (by covalent radii).", "doubts": ["Some of these results are doubtful; see the notes after them."], "energies_eV": {"barrier for hopping, in the easiest direction": {"PBEsol": 0.319, "r²SCAN+rVV10": 0.319, "RPBE": 0.287}, "adsorption energy": {"PBEsol": -7.185, "r²SCAN+rVV10": -6.273, "RPBE": -5.992}}, "agreement_between_methods": ["The barrier for hopping spans 0.032 eV among these 3 methods, or 10% of their mean size.", "The adsorption energy spans 1.193 eV among these 3 methods, or 18% of their mean size.", "They agree on the sign of each energy that more than one of them gives."], "rates_per_second": {"about": "At 25, 100, 250 and 400 °C, for crossing one copy of that saddle from the site that its barrier counts from, by transition-state theory with no tunnelling or recrossing. Every method takes PBEsol's prefactors, which treat the adatom alone, on a held slab, as a quantum harmonic oscillator. The prefactors haven't been checked against measurements, and an error of 0.1 eV in a barrier changes a rate 49-fold at 25 °C and 5.6-fold at 400 °C.", "hopping, in the easiest direction": {"prefactor": "3.0e12, 3.0e12, 3.0e12, 3.0e12 (from vibrations of 3.8, 3.8 and 9.2 THz at the site, and 5.0 and 9.0 THz across the saddle)", "PBEsol": "1.2e7, 1.5e8, 2.5e9, 1.2e10", "r²SCAN+rVV10": "1.2e7, 1.5e8, 2.5e9, 1.2e10", "RPBE": "4.2e7, 4.0e8, 5.1e9, 2.1e10", "fastest_over_slowest": "3.5, 2.7, 2, 1.7"}}, "routes_in_PBEsol": {"barrier for hopping, in the easiest direction": "Routes of this height span the whole plane. On the corrected potential one of them has 2 moves, of 1.6 and 1.6 Å, and advances by (-2.7, 0.0) Å."}, "sites_and_saddles_in_PBEsol": {"lowest site": {"place": "an hcp hollow (above an atom of the second layer)", "nearest_neighbours_A": "3 Rh at 2.29", "height_over_the_clean_slab's_outermost_atom_A": 1.63, "most_displaced_atom_of_the_slab": "Rh, by 0.12 Å", "adatom's_Bader_charge_e": 1.15, "adatom's_Hirshfeld_moment_muB": 0.0, "change_in_the_work_function_eV": -0.85, "atoms_around_the_adatom_A": "Ti 0.00 0.00 0.00; Rh -1.44 0.83 -1.57; Rh 1.44 0.83 -1.57; Rh 0.00 -1.67 -1.57; Rh 0.00 3.15 -1.61; Rh -2.73 -1.58 -1.61; Rh 2.73 -1.58 -1.61; Rh 0.00 0.00 -3.74"}, "saddle of the hop": {"energy_over_the_lowest_site_eV": 0.319, "place": "0.2 Å from a bridge", "nearest_neighbours_A": "2 Rh at 2.19", "height_over_the_clean_slab's_outermost_atom_A": 1.65, "most_displaced_atom_of_the_slab": "Rh, by 0.15 Å", "adatom's_Bader_charge_e": 1.14, "adatom's_Hirshfeld_moment_muB": 0.0, "change_in_the_work_function_eV": -0.86, "adatom's_rough_share_of_the_motion_along_the_path": 0.94, "atoms_around_the_adatom_A": "Ti 0.00 0.00 0.00; Rh 0.93 -1.19 -1.59; Rh -0.56 1.40 -1.59; Rh -1.84 -1.06 -1.55; Rh 2.23 1.29 -1.59; Rh -0.49 -3.45 -1.63; Rh -3.23 1.30 -1.63; Rh 0.87 0.50 -3.76; Rh 3.61 -1.07 -1.64; Rh 0.88 3.66 -1.64"}, "other site 1": {"energy_over_the_lowest_site_eV": 0.257, "place": "an fcc hollow (above no atom of the second layer)", "nearest_neighbours_A": "3 Rh at 2.28", "height_over_the_clean_slab's_outermost_atom_A": 1.67, "most_displaced_atom_of_the_slab": "Rh, by 0.12 Å", "adatom's_Bader_charge_e": 1.15, "adatom's_Hirshfeld_moment_muB": 0.0, "change_in_the_work_function_eV": -0.85, "atoms_around_the_adatom_A": "Ti 0.00 0.00 0.00; Rh 0.00 1.65 -1.58; Rh -1.43 -0.82 -1.58; Rh 1.43 -0.82 -1.58; Rh 2.73 1.58 -1.65; Rh -2.73 1.58 -1.65; Rh 0.00 -3.16 -1.65; Rh 0.00 -1.56 -3.79; Rh 1.35 0.78 -3.79; Rh -1.35 0.78 -3.79"}}, "clean_surface": {"work_function_eV": {"PBEsol": 5.25, "r²SCAN+rVV10": 5.15, "RPBE": 4.92}, "top_layer's_d_band_centre_from_the_Fermi_level_eV": {"PBEsol": {"Rh": -1.77}}, "largest_Hirshfeld_moment_of_an_atom_muB": {"PBEsol": 0.0, "r²SCAN+rVV10": 0.61, "RPBE": 0.0}}, "free_atom": {"moment_muB": {"PBEsol": 4.0, "r²SCAN+rVV10": 4.0, "RPBE": 3.7}, "note": "Each is that method's lowest state, while the real atom has 2 unpaired electrons (by ASE's table)."}, "notes_on_the_results": {"doubts": ["The clean slab is magnetic in r²SCAN+rVV10 (up to 0.61 μB on an atom), but not in PBEsol and RPBE. That magnetism may be an error of the functional, which its values then carry."]}, "run_times": ["r²SCAN+rVV10 relaxation of a bulk metal in the DFT code (1 atoms): 9 s on 8 vCPUs (AMD EPYC).", "r²SCAN+rVV10 relaxation of a clean slab (64 atoms): 1,048 s on 16 vCPUs (AMD EPYC).", "PBEsol relaxation of a bulk metal in the DFT code (1 atoms): 8 s on 8 vCPUs (AMD EPYC).", "PBEsol relaxation of a clean slab, 2 runs (64 atoms): 45 to 231 s each on 16 vCPUs (AMD EPYC).", "search for sites and paths on the learned potential PET-MAD-S v1.6.0 (65 atoms): 150 s on 8 vCPUs (Intel Xeon).", "PBEsol single points that steer the search in the DFT code, 2 runs (65 atoms): 13 to 15 s each on one H100.", "search for sites and paths on the learned potential PET-MAD-S v1.6.0, corrected to the DFT points so far, 2 runs (65 atoms): 118 to 126 s each on 8 vCPUs (Intel Xeon).", "PBEsol points that settle a minimum, and its search for lower states, in the DFT code, 2 runs (65 atoms): 32 s each on one H100.", "PBEsol points that settle a saddle, and its search for lower states, in the DFT code (65 atoms): 45 s on one H100.", "PBEsol single point of a clean slab, with the search for lower states, in the DFT code (64 atoms): 349 s on 16 vCPUs (AMD EPYC).", "PBEsol states of a free atom in the DFT code (1 atoms): 24 s on 8 vCPUs (AMD EPYC).", "PBEsol single points for the adatom's vibrations in the DFT code, 2 runs (65 atoms): 19 to 20 s each on one H100.", "r²SCAN+rVV10 single point of a clean slab, with the search for lower states, in the DFT code (64 atoms): 357 s on 16 vCPUs (AMD EPYC).", "r²SCAN+rVV10 states of a free atom in the DFT code (1 atoms): 146 s on 8 vCPUs (AMD EPYC).", "r²SCAN+rVV10 points that settle a minimum, and its search for lower states, in the DFT code, 2 runs (65 atoms): 44 to 49 s each on one H100.", "r²SCAN+rVV10 points that settle a saddle, and its search for lower states, in the DFT code (65 atoms): 80 s on one H100.", "RPBE relaxation of a bulk metal in the DFT code (1 atoms): 8 s on 8 vCPUs (AMD EPYC).", "RPBE relaxation of a clean slab, 2 runs (64 atoms): 99 to 370 s each on 16 vCPUs (AMD EPYC, Intel Xeon).", "RPBE single point of a clean slab, with the search for lower states, in the DFT code (64 atoms): 243 s on 16 vCPUs (AMD EPYC).", "RPBE states of a free atom in the DFT code (1 atoms): 65 s on 8 vCPUs (AMD EPYC).", "RPBE points that settle a minimum, and its search for lower states, in the DFT code, 2 runs (65 atoms): 39 to 44 s each on one H100.", "RPBE points that settle a saddle, and its search for lower states, in the DFT code (65 atoms): 34 s on one H100."]}